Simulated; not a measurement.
{"formula": "NiFe3Cr2(PO4)6", "space_group": "P1", "property": "band gap", "method": {"name": "HSE06, without phonons or spin–orbit coupling", "program": "dft", "known_error": "In our tests on 44 magnetic insulators of 3d metals, HSE06 missed the measured gap, mostly an edge of absorption, by 0.7 eV on average, and was usually too wide."}, "notes": ["Whether the gap is direct is judged in the zone of the magnetic cell, which is twice as large as the crystal's primitive cell and folds its bands.", "HSE06 can hold up moments and open a false gap in a compound that is really a metal, as many with one d electron or a mixed valence are.", "The remaining notes are on the crystal's structure and ground state.", "r²SCAN+U can choose the wrong magnetic order, or give one to a crystal that really has none.", "With a U, an order of the d orbitals can distort a crystal far more than it really does."], "caution": "The crystal's structure or ground state is in some doubt; see the notes after the results.", "values": {"band_gap_eV": 1.53, "gap_type": "direct", "least_direct_gap_eV": 1.53, "sizes_of_the_largest_moments_within_atomic_spheres_μB": {"Fe": 4.0, "Cr": 2.53, "Ni": 2.11, "O": 0.23}}, "structure": {"cell": {"a": 8.266, "b": 8.271, "c": 8.296, "alpha": 62.26, "beta": 61.85, "gamma": 62.2}, "sites": [["Ni", "1a", 0, 0, 0], ["Fe", "1a", 0.2949, 0.2883, 0.2871], ["Fe", "1a", 0.4998, 0.4954, 0.496], ["Fe", "1a", 0.8005, 0.788, 0.7826], ["Cr", "1a", 0.1471, 0.1436, 0.1387], ["Cr", "1a", 0.6493, 0.6413, 0.6407], ["P", "1a", 0.1028, 0.6962, 0.3884], ["P", "1a", 0.1954, 0.5934, 0.892], ["P", "1a", 0.3973, 0.0902, 0.6903], ["P", "1a", 0.6001, 0.8932, 0.1903], ["P", "1a", 0.698, 0.3924, 0.0875], ["P", "1a", 0.8991, 0.1924, 0.5931], ["O", "1a", 0.0446, 0.6255, 0.8164], ["O", "1a", 0.0533, 0.2074, 0.3863], ["O", "1a", 0.0823, 0.9003, 0.2373], ["O", "1a", 0.1438, 0.7488, 0.9689], ["O", "1a", 0.159, 0.5366, 0.3124], ["O", "1a", 0.2145, 0.387, 0.0444], ["O", "1a", 0.2443, 0.0757, 0.895], ["O", "1a", 0.2543, 0.6616, 0.4642], ["O", "1a", 0.3247, 0.1313, 0.5343], ["O", "1a", 0.3952, 0.0419, 0.2044], ["O", "1a", 0.4011, 0.5822, 0.736], ["O", "1a", 0.4705, 0.2487, 0.645], ["O", "1a", 0.5502, 0.3067, 0.1277], ["O", "1a", 0.5542, 0.8877, 0.703], ["O", "1a", 0.5941, 0.7369, 0.3909], ["O", "1a", 0.6398, 0.4723, 0.2444], ["O", "1a", 0.6568, 0.8174, 0.0318], ["O", "1a", 0.7084, 0.5476, 0.8857], ["O", "1a", 0.7425, 0.3971, 0.5751], ["O", "1a", 0.7505, 0.9744, 0.1571], ["O", "1a", 0.825, 0.0366, 0.6325], ["O", "1a", 0.8982, 0.7018, 0.5429], ["O", "1a", 0.9033, 0.2439, 0.0759], ["O", "1a", 0.9681, 0.1543, 0.7486]], "relaxed_in": "r²SCAN+U (U = 2.4 eV on Ni, 2.5 eV on Fe and 1 eV on Cr)", "starting_structure": "a calculated one from the Materials Project"}, "ground_state": {"method": "r²SCAN+U", "program": "dft", "energy_above_hull_meV_per_atom": 75, "band_gap_eV": 0.32, "magnetic_order": "antiferromagnetic", "kind_of_order_is_decided_in_this_method": false}, "notes_on_the_results": {"notes": ["The remaining notes are on the crystal's structure and ground state.", "The crystal's relaxation began in space group R3 with 36 atoms in the primitive cell, and didn't keep that symmetry.", "The magnetic order is undecided, since the lowest states are too close to rank with confidence.", "Against the structure on which the magnetic orders were first compared, the lowest one's relaxation shifts atoms by up to 0.16 Å."]}, "run_times": {"this_property": ["HSE06 single point with band energies (72 atoms, 6 k-points, bands at 7 k-points, spin-polarised): 4.6 min on 32 vCPUs (AMD EPYC)."]}}